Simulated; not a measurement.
{"formula": "Rb3Hg2F7", "space_group": "I4/mmm", "property": "spin–orbit splittings at the band edges", "method": {"name": "r²SCAN with spin–orbit coupling", "program": "dft", "known_error": "In our tests on 11 semiconductors with no atom heavier than tellurium, r²SCAN's split-off energies were typically 5% under the measured ones (in Carrier and Wei, arXiv:cond-mat/0403409), while its gaps are usually too narrow, and its spin splittings have had only one test against measurement (Sakano et al., arXiv:1205.3005)."}, "notes": ["The bands, and so the gap, were made self-consistent with spin–orbit coupling, with no atom moved.", "The crystal has an inversion, which with time reversal keeps every level twofold, so no band's spins are split.", "Coordinates of k are in the reciprocal axes of the conventional cell.", "The remaining notes are on the crystal's structure and ground state.", "The gap of a halide in r²SCAN is typically 25 to 35% too narrow, by our tests.", "With spin–orbit coupling a gap in r²SCAN is usually too narrow, so it needn't be nearer the real one than the gap without."], "structure": {"cell": {"a": 4.569, "c": 22.638}, "sites": [["Rb", "2a", 0, 0, 0], ["Rb", "4e", 0, 0, 0.1817], ["Hg", "4e", 0, 0, 0.3999], ["F", "2b", 0, 0, 0.5], ["F", "4e", 0, 0, 0.3011], ["F", "8g", 0, 0.5, 0.0961]], "relaxed_in": "r²SCAN", "starting_structure": "a calculated one, made by putting other elements into a structure from the Materials Project or the Crystallography Open Database and relaxing it with the learned potential PET-OMat"}, "values": {"r²SCAN_gap_without_the_coupling_eV": 1.81, "r²SCAN_gap_with_the_coupling_eV": 1.69, "valence_top_at": "zone-boundary point k = (0.5, 0.5, 0)", "conduction_bottom_at": "Γ", "valence_spin_splitting_meV": 0, "valence_spin_splitting_coefficient_α_eV_Å": 0, "conduction_spin_splitting_meV": 0, "conduction_spin_splitting_coefficient_α_eV_Å": 0}, "ground_state": {"method": "r²SCAN", "program": "dft", "energy_above_hull_meV_per_atom": 4, "magnetic_order": "none"}, "notes_on_the_results": {"notes": ["Without the coupling, the valence edge at the zone-boundary point k = (0.5, 0.5, 0.5) has three levels within 55 meV. With it, the second pair of levels there lies 3.1 meV lower than the first, and the third 62 meV lower. The closest fit to one threefold level has a split-off energy of 6.5 meV. That doesn't count as a value, since the fit misses one of the levels by 3.8 meV.", "Without the coupling, the conduction edge isn't a threefold level that lies clear of the other bands, so it gets no split-off energy."]}, "run_times": {"this_property": ["r²SCAN+SOC single point with band energies (12 atoms, 49 k-points, with a search for the band edges over many further k-points): 8 s on 16 vCPUs (AMD EPYC)."]}}